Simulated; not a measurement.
{"formula": "Zn2Ni3O8", "space_group": "P6_3mc", "property": "surface energy and band edges", "of": {"face": "(1 0 -1 2)", "terminations": ["half a plane of O, with Ni at 0.42 Å beneath it as cut", "half a plane of O, with 2 O at 0.52 Å and ZnNi at 0.66 Å beneath it as cut"]}, "method": {"name": "r²SCAN+U (U = 2.4 eV on Ni) on a slab", "program": "dft"}, "notes": ["The cut leaves half of one plane on each side, and a face that ends in a whole plane can have very different values.", "The cut breaks 9.3 Ni–O (1.89 to 1.91 Å) and 6.6 Zn–O (1.89 to 2.13 Å) bonds per nm², for the two new faces together.", "The slab's two sides differ, so its energy and stress are their means, and any pair of numbers is in the order of the terminations.", "With a U, the d or f electrons at a face may have several states, and no other was sought.", "The slab is bare and stoichiometric. A learned potential (PET-OMat) chose its cut.", "The remaining notes are on the crystal's structure and ground state.", "In a compound of low-spin Fe, Co or Ni without moments, the gap in r²SCAN+U can be too wide as well as too narrow."], "caution": "Some of these results are doubtful; see the notes after them.", "values": {"mean_surface_energy_J_per_m2": null, "ionisation_energy_eV": null, "electron_affinity_eV": null}, "structure": {"cell": {"a": 5.658, "c": 9.08}, "sites": [["Zn", "2b", "1/3", "2/3", 0], ["Zn", "2b", "1/3", "2/3", 0.384], ["Ni", "6c", 0.1647, 0.8353, 0.6728], ["O", "2a", 0, 0, 0.0706], ["O", "2b", "1/3", "2/3", 0.7782], ["O", "6c", 0.1554, 0.8446, 0.2786], ["O", "6c", 0.4813, 0.5187, 0.5554]], "relaxed_in": "r²SCAN+U (U = 2.4 eV on Ni)", "starting_structure": "a calculated one from the Alexandria database", "slab": {"atoms": 156, "thickness_A": 20.0, "surface_cell": {"a": 5.66, "b": 13.36, "gamma": 90.0}}}, "ground_state": {"method": "r²SCAN+U", "program": "dft", "energy_above_hull_meV_per_atom": 104, "magnetic_order": "none"}, "notes_on_the_results": {"notes": ["As cut, the slab has an electric field inside, from a polar cut or from charge that passes between its sides, and it wasn't relaxed. Another termination of this face needn't have one. Such a field tilts a slab's levels, and makes its energy depend on its thickness. So its figures are unreliable, and none is given as a value.", "The remaining notes are on the crystal's structure and ground state.", "Another structure of this formula, one from the Materials Project in space group C2/m, lies 22 meV per atom below the crystal."], "on_the_method": {"known_error": "None applies, since it gives no value."}}, "run_times": {"this_property": ["The learned potential PET-OMat, first guess at the structure, which DFT may not use (26 atoms): 10 s on 4 vCPUs (AMD EPYC).", "The learned potential PET-OMat, screening and relaxations of candidate slabs, 8 runs: from 10 s (at most 128 atoms) to 5.7 min (at most 200 atoms, 5 faces) on 16 vCPUs, summing to 21 min.", "r²SCAN+U single point, 28 runs: from 19 s (26 atoms, 800 k-points) to 22 min (156 atoms, 40 k-points, cell with vacuum) on 16 vCPUs, summing to 2.4 h.", "r²SCAN+U single point, 3 runs (26 atoms): from 36 s (100 k-points) to 3.0 min (165 k-points) on 4 vCPUs (Intel Xeon), summing to 5.8 min.", "r²SCAN+U single point, 2 runs (234 atoms, 30 k-points, cell with vacuum): 16 min each on 32 vCPUs (Intel Xeon).", "r²SCAN+U relaxation in a fixed cell, 6 runs (cell with vacuum): from 66 s (78 atoms, 12 k-points, 12 steps) to 4.8 min (130 atoms, 28 k-points, 4 steps) on 16 vCPUs, summing to 16 min.", "r²SCAN+U single point with band energies, 2 runs (130 atoms, 60 k-points, bands at 18 k-points, cell with vacuum): 5.1 to 8.2 min each on 16 vCPUs.", "r²SCAN+U single point with band energies, 2 runs (26 atoms, bands at 1 k-point): 28 s (75 k-points) and 37 s (100 k-points) on 4 vCPUs (Intel Xeon).", "HSE06 single point with band energies (26 atoms, 75 k-points, bands at 1 k-point): 32 s on 16 vCPUs (AMD EPYC).", "HSE06 single point, 2 runs (78 atoms, 12 k-points, cell with vacuum): 4.2 to 4.4 min each on 16 vCPUs (AMD EPYC).", "Together these used 71 vCPU-hours.", "These runs were for 10 cuts of its faces together."]}}